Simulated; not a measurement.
{"formula": "Mn4Ir7Ge6", "space_group": "Im-3m", "property": "relaxed structure and formation energy", "method": {"name": "r²SCAN", "program": "our DFT code", "known_error": "On magnetic metals in our tests, it missed measured formation enthalpies by 0.08 eV per atom and volumes by 2% on average. Its competing phases and elements may have used one too. Put on one zero, their energies agreed within 0.13 meV per atom in nine of ten, but about one magnetic run in fifty ended in another state."}, "notes": ["A learned potential took the relaxation's first steps, and DFT finished it. No distortion of lower symmetry was looked for, except any that an order of spins or orbitals brings, so the crystal may be unstable against one.", "The values with spin–orbit coupling rest on a further run, with no atom moved and the spins started along c. All the others leave it out. In our tests on six compounds, our DFT code and VASP differed by 0.01 eV per atom on average in the coupling's effect on the formation energy.", "The hull is built from a list of measured and predicted phases of these elements, in the same method. Most of those were relaxed by a learned potential and then loosely by DFT, which in a few left the potential's cell as it was.", "In our tests the cohesive energies of 22 transition metals missed by 0.4 eV per atom on average, and a compound carries its elements' errors in proportion.", "The states at the Fermi level are averaged over about 0.1 eV.", "A label such as Ir1 counts that element's sites, in the structure's order.", "The formation energy is relative to antiferromagnetic δ-Mn (lower in r²SCAN than its usual form), fcc Ir and diamond Ge.", "Our list of phases has no other structure of this formula, so none was compared.", "r²SCAN can give a metal moments that are too large, or that the real one lacks, and can choose the wrong order."], "caution": "Some of these results are doubtful; see the notes after them.", "structure": {"cell": {"a": 8.036}, "sites": [["Mn", "8c", 0.25, 0.25, 0.25], ["Ir", "2a", 0, 0, 0], ["Ir", "12d", 0.25, 0, 0.5], ["Ge", "12e", 0.3068, 0, 0]], "relaxed_in": "r²SCAN", "before_relaxation": {"source": "a calculated one from the Materials Project", "space_group": "Im-3m", "cell": {"a": 8.077}, "sites": [["Mn", "8c", 0.25, 0.25, 0.25], ["Ir", "2a", 0, 0, 0], ["Ir", "12d", 0.25, 0, 0.5], ["Ge", "12e", 0.3061, 0, 0]]}}, "values": {"formation_energy_eV_per_atom": -0.362, "energy_above_hull_meV_per_atom": 43, "cohesive_energy_eV_per_atom": 5.42, "band_gap_eV": 0.0, "states_at_fermi_level_per_eV_per_atom": 0.32, "unenhanced_sommerfeld_coefficient_mJ_per_K2_per_mol_of_atoms": 0.75, "density_g_per_cm3": 12.8, "volume_Å3_per_atom": 15.27, "magnetic_order": "ferromagnetic", "kind_of_order_is_decided_in_this_method": false, "net_moment_μB_per_formula_unit": 18.48, "formation_energy_with_spin_orbit_eV_per_atom": -0.351, "band_gap_with_spin_orbit_eV": 0.0, "states_at_fermi_level_with_spin_orbit_per_eV_per_atom": 0.35, "dimensions_of_bonding": 3, "is_polar": false, "nearest_neighbours_Å": {"Ir–Ge": 2.47, "Mn–Ir": 2.84}, "neighbours": {"Mn": "6 Ir at 2.84 Å and 6 Ge at 2.88 Å [distorted cuboctahedron]", "Ir1": "6 Ge at 2.47 Å [octahedron]", "Ir2": "4 Ge at 2.54 Å, 4 Ir at 2.84 Å and 4 Mn at 2.84 Å [cuboctahedron]", "Ge": "5 Ir (1 at 2.47 and 4 at 2.54 Å) and 4 Mn at 2.88 Å"}, "shortest_distances_of_other_pairs_Å": {"Ge–Ge": 3.11}, "lowest_mixture_of_other_formulas": [{"formula": "Ir4Ge5", "space_group": "P-4c2", "share_of_atoms": 0.397, "formation_energy_eV_per_atom": -0.355, "structure_is_from": "the Materials Project"}, {"formula": "MnIrGe", "space_group": "Ima2", "share_of_atoms": 0.397, "formation_energy_eV_per_atom": -0.421, "structure_is_by_analogy": true}, {"formula": "MnIr", "space_group": "P4/mmm", "share_of_atoms": 0.206, "formation_energy_eV_per_atom": -0.471, "structure_is_by_analogy": true}], "energy_above_that_mixture_meV_per_atom": 43}, "notes_on_the_results": {"notes": ["The relaxed crystal is itself among the listed phases, one from the Materials Project, and the Materials Project or the COD lists a sample in its space group.", "The magnetic order is undecided, since the lowest states are too close to rank with confidence."]}, "run_times": {"relaxation_and_ground_state": ["Our DFT code, r²SCAN single point, 3 runs (17 atoms, spin-polarised): from 12 s (6×6×6 k-mesh, light settings) to 23 s (256 k-points, light settings) on 4 vCPUs (AMD EPYC), summing to 51 s.", "Our DFT code, r²SCAN single point, 9 runs (spin-polarised): from 11 s (17 atoms, 6×6×6 k-mesh, light settings) to 82 s (68 atoms, 64 k-points, light settings) on 16 vCPUs (AMD EPYC), summing to 4.2 min.", "Our DFT code, r²SCAN relaxation, 3 runs (17 atoms, 6×6×6 k-mesh, spin-polarised): from 11 s (3 steps) to 28 s (4 steps) on 16 vCPUs, summing to 55 s.", "Our DFT code, r²SCAN single point (17 atoms, 6×6×6 k-mesh, spin-polarised, light settings): 22 s on 4 vCPUs (AMD EPYC).", "Our DFT code, r²SCAN single point with band energies (17 atoms, 7×7×7 k-mesh, bands at 50 k-points, spin-polarised): 15 s on 16 vCPUs (AMD EPYC).", "Our DFT code, r²SCAN single point with density of states (17 atoms, 5×5×5 k-mesh, 10×10×10 k-mesh for the density of states, spin-polarised): 11 s on 16 vCPUs (AMD EPYC).", "Our DFT code, r²SCAN+SOC single point with density of states (17 atoms, 5×5×5 k-mesh, 10×10×10 k-mesh for the density of states): 5.2 min on 16 vCPUs (AMD EPYC).", "Together these used 2.9 vCPU-hours."]}}